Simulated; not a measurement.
{"material": "amorphous W₅₃Y₄₇", "family": "amorphous metals", "design": {"base": "W", "second": "Y", "second_percent": 47, "third": null, "third_percent": 0, "fourth": null, "fourth_percent": 0}, "nominal_atomic_percent": {"W": 53.0, "Y": 47.0}, "method": "One cell of this glass, which learned potentials quenched from the melt and DFT then relaxed. One cell's values scatter about the glass's. So fast a quench leaves more disorder than a real glass has, and the composition may really crystallise or unmix. VASP then calculated the cells in r²SCAN at one k-point, without spin. A cell counts as relaxed if no force is over 0.15 eV/Å. For the moduli, our DFT code relaxed the atoms of this cell further, to a tolerance of 0.01 eV/Å, in r²SCAN at one k-point, at VASP's volume and with spin treated as in VASP. No atom moved by more than 0.13 Å. Our DFT code then relaxed the atoms again under each of six strains, at ±1%. A cell gives no moduli if an atom then moves by over 0.15 Å. One k-point is coarse for a metal, so a finer mesh could move the moduli either way. The moduli are Voigt's averages, an upper bound. Neighbours are counted within the mean of their solid-angle shells, and their means are over the atoms. The mean bond length is over all those pairs. The check against measurements used each kind of bond's median instead, and not this mean. The formation energy is from the elements' crystals and molecules, whose runs had their own cutoff and k-meshes, with no correction.", "check_against_measurements": {"summary": "Against measurements on amorphous metals, this method's mean error, and its root-mean-square error in a change, were: density 3% high and 9% (31 cases); Young's modulus 9% low and 17% (58 cases, and 2 with no value). Over amorphous materials of all sorts, they were 1% high and 2% for 50 bond lengths, and 1% high and 13% for 53 coordination numbers. No formation energy or thermal conductivity was compared. Magnetisations were compared almost only for alloys rich in Fe, Co and Ni. The spins start parallel, so a dilute alloy can keep a moment here and really be no ferromagnet, as Co₄₅Y₅₅ did, with 0.12 T. Moduli for which DFT relaxed the atoms under strain, as here, weren't compared with measurements. In those that were, a learned potential proposed how the atoms shift, which relaxes them less fully, and so gives stiffer values. So this record's method is probably further below measured moduli, on average, than that comparison shows.", "properties": {"density": {"bar": "missed, with an error in a change of 9%, against a bar of 5.5% and 80% for predicting no change", "least_change_taken_as_resolved": "10%"}, "Young's modulus": {"bar": "unchecked", "least_change_taken_as_resolved": "22%"}}}, "caution": "Some of these results are doubtful; see the notes after them.", "atoms_in_the_cell": {"W": 54, "Y": 48}, "density_g_per_cm3": 9.736, "youngs_modulus_gpa": 64.41, "mean_coordination": 12.216, "mean_bond_length_angstrom": 3.224, "formation_energy_ev_per_atom": 0.362, "bulk_modulus_gpa": 70.726, "shear_modulus_gpa": 23.887, "failures": [], "structure_from_the_learned_potential": {"cubic_cell_side_angstrom": 13.485, "positions_angstrom": {"W": [[11.428, 2.917, 5.802], [2.357, 7.686, 11.578], [9.353, 7.618, 0.865], [2.305, 1.361, 11.421], [5.5, 13.305, 0.55], [5.047, 5.407, 1.496], [3.624, 3.522, 13.334], [5.331, 11.049, 10.236], [2.563, 11.801, 9.582], [3.687, 9.126, 9.364], [9.266, 4.818, 4.461], [13.043, 7.242, 10.484], [4.26, 6.703, 9.794], [5.515, 8.342, 11.495], [9.258, 5.456, 12.356], [6.88, 4.288, 3.078], [1.195, 12.571, 11.625], [7.26, 3.906, 13.375], [5.508, 13.19, 5.077], [8.544, 2.452, 2.256], [6.162, 2.049, 4.252], [7.776, 1.208, 13.331], [7.22, 9.191, 0.435], [5.388, 10.835, 12.991], [0.189, 6.768, 13.029], [4.282, 0.493, 2.812], [7.389, 0.125, 2.697], [3.964, 12.848, 11.863], [5.669, 2.367, 1.466], [3.362, 3.631, 2.318], [11.521, 5.745, 0.68], [2.684, 6.093, 0.421], [9.76, 9.952, 12.973], [8.367, 7.95, 11.61], [4.55, 8.268, 0.376], [0.934, 9.537, 9.873], [11.204, 11.353, 0.991], [7.9, 11.859, 0.4], [2.163, 12.496, 7.182], [6.926, 6.564, 13.47], [1.765, 9.931, 7.517], [4.636, 5.733, 12.192], [7.985, 13.161, 5.27], [11.568, 5.372, 5.739], [3.011, 10.165, 11.843], [6.751, 12.991, 11.498], [9.747, 0.112, 1.129], [9.105, 5.11, 1.661], [2.978, 1.137, 0.404], [11.801, 8.632, 1.072], [11.875, 5.009, 11.623], [11.077, 7.643, 12.115], [8.72, 2.309, 4.912], [7.678, 10.497, 11.35]], "Y": [[13.32, 0.186, 5.767], [12.635, 1.717, 10.96], [12.979, 11.999, 8.83], [12.429, 8.157, 7.594], [10.484, 2.862, 13.353], [7.267, 10.173, 5.516], [9.274, 7.453, 6.337], [2.714, 11.798, 1.063], [6.765, 1.814, 7.285], [1.704, 6.758, 8.277], [10.379, 9.688, 9.815], [5.68, 10.959, 2.654], [8.674, 2.488, 10.61], [3.984, 4.016, 8.515], [1.502, 8.868, 1.177], [1.742, 4.688, 11.014], [12.58, 4.313, 8.518], [4.745, 11.143, 7.211], [10.053, 6.413, 9.524], [11.544, 3.448, 3.001], [4.379, 7.819, 6.64], [5.377, 2.2, 11.621], [10.086, 12.761, 11.666], [6.744, 5.194, 6.356], [7.177, 7.315, 3.191], [0.673, 5.847, 2.602], [0.543, 3.544, 0.273], [9.407, 4.003, 7.494], [4.099, 4.773, 4.822], [10.504, 10.927, 6.198], [1.354, 1.482, 8.516], [10.974, 7.239, 3.522], [12.878, 10.757, 3.322], [0.821, 4.143, 5.592], [13.027, 10.137, 12.3], [10.629, 0.119, 3.831], [1.267, 1.541, 3.054], [2.728, 11.457, 4.526], [0.911, 8.059, 5.041], [10.42, 0.782, 7.538], [3.776, 7.695, 3.177], [7.921, 12.109, 8.542], [6.915, 5.428, 10.238], [9.207, 10.388, 2.774], [4.579, 0.4, 9.009], [6.974, 8.676, 8.823], [13.108, 0.003, 0.567], [3.371, 1.528, 5.707]]}}, "structure_relaxed_by_dft": {"cubic_cell_side_angstrom": 13.428, "positions_angstrom": {"W": [[11.375, 2.865, 5.77], [2.327, 7.694, 11.483], [9.337, 7.596, 0.862], [2.114, 1.474, 11.607], [5.434, 13.28, 0.553], [4.954, 5.464, 1.483], [3.597, 3.562, 13.252], [5.24, 10.991, 10.194], [2.566, 11.638, 9.399], [3.657, 9.037, 9.314], [9.161, 4.738, 4.463], [13.022, 7.188, 10.428], [4.283, 6.648, 9.706], [5.48, 8.302, 11.487], [9.261, 5.397, 12.306], [6.816, 4.333, 2.934], [1.131, 12.514, 11.35], [7.226, 3.864, 13.314], [5.647, 13.182, 5.032], [8.527, 2.463, 2.228], [6.251, 2.079, 4.206], [7.687, 1.2, 13.3], [7.185, 9.165, 0.439], [5.289, 10.831, 12.899], [0.201, 6.75, 12.944], [4.3, 0.479, 2.862], [7.478, 0.129, 2.7], [3.763, 12.894, 11.817], [5.625, 2.406, 1.472], [3.19, 3.745, 2.247], [11.475, 5.728, 0.671], [2.624, 6.145, 0.425], [9.757, 10.031, 13.03], [8.356, 7.924, 11.619], [4.571, 8.25, 0.474], [0.97, 9.476, 9.764], [11.441, 11.184, 1.168], [7.761, 11.825, 0.339], [2.224, 12.496, 7.06], [6.927, 6.525, 13.414], [1.677, 9.88, 7.34], [4.603, 5.781, 12.179], [8.119, 13.056, 5.311], [11.48, 5.3, 5.679], [2.933, 10.206, 11.783], [6.634, 12.974, 11.399], [9.727, 13.284, 1.036], [9.054, 5.071, 1.65], [3.025, 1.2, 0.531], [11.793, 8.538, 1.133], [11.825, 4.987, 11.553], [11.052, 7.653, 12.092], [8.89, 2.179, 4.881], [7.623, 10.46, 11.324]], "Y": [[13.202, 0.204, 5.837], [12.478, 1.628, 10.78], [12.908, 11.897, 8.706], [12.353, 8.15, 7.544], [10.47, 2.716, 13.282], [7.185, 10.111, 5.498], [9.189, 7.376, 6.326], [2.657, 11.774, 1.092], [6.822, 1.825, 7.221], [1.665, 6.668, 8.241], [10.295, 9.694, 9.856], [5.627, 10.911, 2.618], [8.503, 2.338, 10.526], [4.014, 4.02, 8.379], [1.441, 8.913, 1.196], [1.735, 4.667, 10.923], [12.589, 4.264, 8.424], [4.708, 11.077, 7.154], [10.058, 6.417, 9.504], [11.526, 3.462, 2.962], [4.347, 7.78, 6.656], [5.251, 2.269, 11.48], [10.027, 12.711, 11.544], [6.684, 5.219, 6.306], [7.129, 7.4, 3.201], [0.584, 5.958, 2.56], [0.528, 3.558, 0.284], [9.389, 4.038, 7.552], [4.115, 4.778, 4.741], [10.35, 10.919, 6.241], [1.471, 1.382, 8.615], [10.89, 7.195, 3.558], [12.899, 10.511, 3.65], [0.852, 4.043, 5.5], [12.957, 10.113, 12.199], [10.725, 0.058, 3.63], [1.271, 1.432, 3.131], [2.759, 11.396, 4.45], [0.918, 7.749, 5.101], [10.35, 0.786, 7.586], [3.703, 7.821, 3.25], [7.846, 12.067, 8.533], [6.919, 5.399, 10.196], [9.185, 10.396, 2.793], [4.626, 0.339, 8.97], [6.965, 8.577, 8.816], [13.089, 0.079, 0.42], [3.474, 1.559, 5.788]]}}, "notes_on_the_results": {"known_limit": "A later test found that the cells of amorphous W₅₃Y₄₇ have partly unmixed. On average, W is 68% of the atoms in a cell's richer half and 33% in the other, where a random mix would give about 61% and 45%. The means over the cells may therefore depend on their size, and needn't be a uniform film's."}, "run_times": ["melt and quench on the learned potential PET-MAD-S 1.6, 6 runs (98 to 102 atoms): 3,954 to 7,108 s each on 4 vCPUs (AMD EPYC, Intel Xeon).", "tight r²SCAN relaxation in our DFT code, 6 runs (98 to 102 atoms): 46 to 120 s each on 16 vCPUs (AMD EPYC, Intel Xeon).", "r²SCAN relaxations in our DFT code at a strain of each sign, 26 runs (98 to 102 atoms): 58 to 174 s each on 16 vCPUs (AMD EPYC, Intel Xeon)."]}